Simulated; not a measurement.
{"title": "A matched pair for the selective deposition of Si: SiCl₄, with no inhibitor, on bare Si and on Si₃N₄", "precursor": "SiCl₄ [silicon tetrachloride]", "series": ["Selective deposition: each precursor, with no inhibitor, on two surfaces. The first is bare Si(100), with buckled dimers (p(2×2)), and the second is amorphous Si₃N₄ with 4.3 NH₂ and 4.3 NH per nm²", "Selective deposition: SiCl₄ [silicon tetrachloride], with no inhibitor, on two surfaces. The first is bare Si(100), with buckled dimers (p(2×2)), and the second is each member in turn"], "method": "Plane-wave PAW DFT, on periodic slabs. Learned potentials quenched any glass and proposed the poses and paths, and r²SCAN+rVV10 refined the lowest, so it gives the structures, bond lengths and charges. The other functionals' energies are single points on those structures, with hybrids only where the slab has a gap. A lower pose or path may exist, and only a few sorts of first reaction were searched.", "known_errors": "Such calculations failed our test of whether they predict a measured selectivity. A kinetic rule, which we fixed beforehand, turned their energies into a call of growth on one surface, on the other, or with no selectivity. It was right for 22 of 50 published cases (44%), where always saying “no selectivity” is right for 25. Of the 25 selective cases it got 6 and had 3 backwards, and it called 9 of the other 25 selective. Where all the functionals agreed it was right for 19 of 38. On 24 further cases it got 11, as does that same guess. This tests the slabs, the energies and that rule together, and says nothing of any one energy's accuracy. The simpler comparisons of rates that are given here weren't tested themselves, and neither they nor the methods' agreement should be read as a forecast of whether or where a film grows. Each surface is one small, ideal patch, which is taken to stay as it is. A rate is that of the most reactive site that was found, however scarce, so a face with few such sites can seem as reactive as one with many. Steps, grain boundaries, dirt, later reactions, the precursor's decomposition in the gas and the growth of nuclei are left out, so a ratio of first steps' rates isn't a film's selectivity. This method's transition states missed our check against measurements: r²SCAN+rVV10 put 18 of 19, mostly of small molecules on silicon and metals, lower against the gas than experiments do, and was off by 0.38 eV on average (76% of their mean size, or 3.7 decades in a rate at 250 °C), and rev-vdW-DF2 by 0.30 eV (59%). A second check judged r²SCAN+rVV10's mean errors by pass marks that we fixed beforehand. Its measurements are mostly of small molecules, and its desorptions mostly of weakly bound ones, near 200 K. The 55 free-energy barriers to desorption from metals were 22% off, mostly too high, which passes, but is no better than guessing one value for all (rev-vdW-DF2 was 30% off, mostly too low, and misses). Without Au and Ag r²SCAN+rVV10's error is 32%, which would miss. The 31 on bare oxides and graphite were 18% off, which passes (rev-vdW-DF2 was 29% off, and misses). The 20 prefactors of desorption were 1.5 decades off, mostly too high, which only just passes, but is no better than guessing one value for all. The 16 free-energy barriers to a first reaction on metals were 26% off, mostly too low, which misses (rev-vdW-DF2 was 26% off, mostly too low, and misses). The 14 free-energy barriers to a layer's decomposition on metals were 51% off, mostly too high, which misses, and is no better than guessing one value for all (rev-vdW-DF2 was 50% off, and misses). The worst was four times too high, in a perfect layer that left its fragments no free site, and 3 more layers gave no value. The 10 chances that a precursor reacts at a collision were 4.2 decades off, too high in 8, which misses, and is no better than guessing one value for all (rev-vdW-DF2 was 4.0 decades off, too high in 8, and misses). About half of those references are our estimates from the dose that saturates a face, whereas the calculation is for its best site. The 12 chances that H₂ or CH₄ reacts at a collision with a metal were 1.6 decades off, too high in 12, which passes (rev-vdW-DF2 was 1.0 decades off, too high in 10, and passes). The 43 full layers' densities were 27% off, which misses. On metals the outcome was right for 42 of 43 molecules that react on heating, and 18 of 27 that leave whole, which misses. Another 5 of its slowest cases hadn't ended. No rate was checked for a precursor of Mo, Ru or Hf, on a native oxide, or for any precursor on a layer. The Si₃N₄ slab isn't in its lowest form. The values here count from the slab as it was prepared, unless they say otherwise.", "definitions": "Energies are electronic ones, in eV, with no zero-point term. A binding energy, a top and a reaction energy count from the surface and the molecule apart, and are negative where they lie lower. A reaction's top is its highest saddle, or what stands in for one, and its products may lie higher still. Its barrier is that top above the whole molecule's bound state, as it's given. No barrier was searched between that state and the gas or a path's start, so the desorption barrier is taken as the binding's size. A reaction's values are those of the site where its path was followed, and its product may lie lower at another. A table of the fastest reaction's rates takes each method's own fastest at each temperature. Where an earlier saddle is given, though, it does lie between the gas and the bound state, and the top is the highest after it. A star marks what is bound to the surface, and ·H a molecule or ligand that has taken up a hydrogen.", "rates": {"about": "Rates are by transition-state theory, from each named method's energies on r²SCAN+rVV10's structures, with a value for each temperature. The spread is the range of the methods' logarithms. rev-vdW-DF2 and optB88-vdW are close kin, so their agreement shows little. Gases are ideal, with their translation, rigid rotation, symmetry number and spin. Calculated vibrations are r²SCAN+rVV10's harmonic ones, of the whole molecule and of the surface's light atoms that it engages. A small imaginary one counts as real, and any under 50 cm⁻¹ is raised to that. Every site is taken to cover 0.2 nm², to match the calculated one, to ignore its neighbours and to trap each molecule that strikes it while it's empty. Desorption follows from that by detailed balance. Where an earlier saddle lies between the gas and the bound molecule, desorption has to cross that too. “At once” marks a constant over kT/h, about 10¹³ s⁻¹, where this theory fails and no spread is given. A reaction's rate is how fast an unreacted site is converted for good, if that were its only reaction. A product can fall back until its by-product leaves, or until a further step uses it up, which is assumed to take a second. Only the time that a site spends unreacted is counted, so a rate can exceed that step's. The rate includes the wait for a molecule, so it can't exceed the collisions, and methods that all reach that limit may still differ on the barrier. Tunnelling, other conformers and a weakly bound molecule's free gliding are left out, so the spread isn't the whole error. These are single steps on an ideal face, and not rates of growth.", "celsius": [400, 500, 600], "pressures_Pa": {"precursor": 10}}, "surfaces": {"bare Si": {"is": "bare Si(100), with buckled dimers (p(2×2))", "note": "The p(2×2) buckling stands in for the real face's closely related c(4×2).", "slab's_band_edges_from_the_vacuum_eV": {"r²SCAN+rVV10": {"highest_filled": -5.35, "lowest_empty": -4.9}, "HSE06-D3(BJ)": {"highest_filled": -5.51, "lowest_empty": -4.7}}}, "Si₃N₄": {"is": "amorphous Si₃N₄ with 4.3 NH₂ and 4.3 NH per nm²", "note": "This is one patch of 1.2 nm² of one glass, whose sites differ from each other and from other patches'. Its top has tetrahedra that share an edge, which may be unusually reactive.", "slab's_band_edges_from_the_vacuum_eV": {"r²SCAN+rVV10": {"highest_filled": -4.53, "lowest_empty": -0.76}, "HSE06-D3(BJ)": {"highest_filled": -5.15, "lowest_empty": -0.75}}}}, "precursor_on_the_clean_surfaces": {"bare Si": {"cell": "1.18 nm², 72 atoms before the gas, 2×2 k-points and 510 eV", "doubts": ["Scissions were searched for within a row of dimers. One across the trough between two rows is given only if a pose fell that way, and its top might be lower, as one molecule's was by 0.25 eV."], "whole_molecule": {"held_by": "no bond or hydrogen bond, going by distances", "shortest_distances_Å": {"its Cl to the face's Si": 3.26}, "binding_energy_eV": {"r²SCAN+rVV10": -0.42, "rev-vdW-DF2": -0.43, "optB88-vdW": -0.55, "HSE06-D3(BJ)": -0.63, "spread": "0.21 eV (50%)"}, "vibrations": "calculated", "desorption": {"log10_rate_constant_per_second": {"r²SCAN+rVV10": ["at once", "at once", "at once"], "rev-vdW-DF2": ["at once", "at once", "at once"], "optB88-vdW": [12.3, 12.7, 13.0], "HSE06-D3(BJ)": [11.7, 12.2, 12.5]}}}, "fastest_reaction_by_r²SCAN+rVV10_at_500_C": {"equation": "SiCl₄ → SiCl₃* + Cl* (one of its paths)", "doubts": ["Some of these results are doubtful; see the notes after them."], "sort": "scission of its Si–Cl bond", "lengths_at_its_top_Å": {"Si–Cl, parting": 2.06, "Si–Si, forming": 2.9, "Cl–Si, forming": 3.98}, "barrier_eV": {"r²SCAN+rVV10": 0.35, "rev-vdW-DF2": 0.3, "optB88-vdW": 0.31, "HSE06-D3(BJ)": 0.34, "spread": "0.05 eV (14%)"}, "top_eV": {"r²SCAN+rVV10": -0.07, "rev-vdW-DF2": -0.13, "optB88-vdW": -0.23, "HSE06-D3(BJ)": -0.28, "spread": "0.21 eV"}, "reaction_energy_eV": {"r²SCAN+rVV10": -2.43, "rev-vdW-DF2": -2.11, "optB88-vdW": -2.31, "HSE06-D3(BJ)": -2.62, "spread": "0.51 eV (21%)"}, "vibrations": "calculated", "log10_prefactor_per_second_at_500_C": 12.2, "notes_on_the_results": {"doubts": ["Another proposed path, which might be lower, came to nothing in DFT."]}}, "other_reactions": [{"equation": "SiCl₄ → SiCl₃* + Cl* (one of its paths)", "r²SCAN+rVV10": {"reaction_energy_eV": -2.58}, "notes_on_the_results": {"doubts": ["No path was found."]}}]}, "Si₃N₄": {"cell": "1.16 nm², 105 atoms before the gas, 1×1 k-points and 510 eV", "doubts": ["Some of these results are doubtful; see the notes after them."], "whole_molecule": {"held_by": "1 bond between its Si and the face's N and 4 hydrogen bonds between its Cl and the face's H", "shortest_distances_Å": {"its Si to the face's N": 1.69, "its Cl to the face's H": 2.23}, "its_most_stretched_bond": "Si–Cl, by 17%", "bader_charge_of_the_bound_molecule_e": -0.09, "binding_energy_eV": {"r²SCAN+rVV10": -1.07, "rev-vdW-DF2": -1.02, "optB88-vdW": -1.16, "HSE06-D3(BJ)": -1.34, "ωB97M-V": -1.14, "spread": "0.32 eV (30%)"}, "vibrations": "calculated", "desorption": {"log10_prefactor_per_second_at_500_C": 13.0, "log10_rate_constant_per_second": {"r²SCAN+rVV10": [6.8, 7.6, 8.2], "rev-vdW-DF2": [7.0, 7.7, 8.3], "optB88-vdW": [7.1, 7.9, 8.4], "HSE06-D3(BJ)": [6.1, 7.0, 7.7], "ωB97M-V": [7.0, 7.8, 8.4], "spread": [1.0, 0.9, 0.7]}}}, "fastest_reaction_by_r²SCAN+rVV10_at_500_C": {"equation": "N–H* + SiCl₄ → N–SiCl₃* + HCl", "doubts": ["Some of these results are doubtful; see the notes after them."], "sort": "exchange of its Cl with the face's N–H", "lengths_at_its_top_Å": {"N–H, parting": 1.04, "Si–Cl, parting": 2.91, "Si–N, forming": 1.77}, "earlier_saddle_on_the_way_to_the_bound_molecule_eV": {"r²SCAN+rVV10": -0.22, "rev-vdW-DF2": -0.19, "optB88-vdW": -0.35, "HSE06-D3(BJ)": -0.4, "ωB97M-V": -0.31, "spread": "0.21 eV (95%)"}, "barrier_eV": {"r²SCAN+rVV10": 0.69, "rev-vdW-DF2": 0.69, "optB88-vdW": 0.65, "HSE06-D3(BJ)": 0.75, "ωB97M-V": 0.78, "spread": "0.13 eV (19%)"}, "top_eV": {"r²SCAN+rVV10": -0.38, "rev-vdW-DF2": -0.33, "optB88-vdW": -0.51, "HSE06-D3(BJ)": -0.58, "ωB97M-V": -0.36, "spread": "0.25 eV (66%)"}, "reaction_energy_with_the_by_product_in_the_gas_eV": {"r²SCAN+rVV10": -0.52, "rev-vdW-DF2": -0.5, "optB88-vdW": -0.63, "HSE06-D3(BJ)": -0.74, "ωB97M-V": -0.64, "spread": "0.24 eV (46%)"}, "desorption_barrier_of_the_by_product_eV": {"r²SCAN+rVV10": 1.33, "rev-vdW-DF2": 1.26, "optB88-vdW": 1.31, "HSE06-D3(BJ)": 1.38, "ωB97M-V": 1.26, "spread": "0.12 eV (9%)"}, "vibrations": "calculated", "log10_prefactor_per_second_at_500_C": 13.1, "notes_on_the_results": {"doubts": ["Its path starts from a form in which the molecule has made a five-fold adduct. The one way there that DFT traced has a saddle above the rest of its path, at about -0.22 eV in r²SCAN+rVV10. The bound molecule lies behind that too, so it counts in the rate from the gas, but not in the barrier from there. Another way might be lower.", "At its path's end the HCl has given its proton to another atom, so its desorption energy includes its forming again."]}}, "notes_on_the_results": {"doubts": ["One of the face's protons moved to, or well towards, another atom under the bound molecule. The binding includes that, and no barrier to it was searched for."]}}}, "comparison": {"about": "These are calculated steps on ideal slabs, and no forecast of whether or where a film grows, even where the methods agree. A rule that we built on such steps called 22 of 50 published cases of selective deposition rightly (44%), where always saying “no selectivity” gets 25. What follows comes from the same states as the rates above. The precursor's uptake is how often an empty site gains it for at least a second. Where the bound molecule stays that long, every collision is assumed to count, less any that a calculated saddle before that state turns back. Otherwise it's the collisions times the chance of its likeliest reaction that leaves its central atom there. It has a range where a product can fall back or carry that atom off, or where the whole molecule, if it ignored its neighbours, would fill most sites but leaves within a second, as the further step that uses that state up takes a second or no time. Where r²SCAN+rVV10 has a by-product leave within that second, its calculated exit is the further step, and gives no range.", "log10_of_the_precursor's_uptake_on_bare Si_over_that_on_Si₃N₄": {"r²SCAN+rVV10": [-0.5, -0.3, -0.3], "rev-vdW-DF2": [0.2, 0.0, "-1.0 to 0.3"], "optB88-vdW": [-0.2, -0.2, -0.8], "HSE06-D3(BJ)": [-0.3, -0.2, -0.1], "spread": [0.7, 0.3, 1.1]}, "at_500_C": "By r²SCAN+rVV10, on bare Si the precursor is taken up by reacting (SiCl₄ → SiCl₃* + Cl* (one of its paths)), at about 10^1 s⁻¹. On bare Si that reaction may have an easier way than the one that is given, so the rate may be too low. On bare Si a reaction whose path wasn't found could be faster. On Si₃N₄ the precursor is taken up by reacting (N–H* + SiCl₄ → N–SiCl₃* + HCl), at about 10^1 s⁻¹. On Si₃N₄ that reaction may have an easier way than the one that is given, so the rate may be too low. Its calculated uptake is within tenfold on the two by all 4 methods. It's over 1 s⁻¹ on both by all 4 methods."}, "run_times": {"about": "Measured hours of all the calculations that this pair draws on, most of which other records share. A card is a GPU.", "programs": ["dft", "dft", "PET-MAD-S 1.6.0", "simple-dftd3 1.7"], "r²SCAN+rVV10": {"core_hours": 121.8}, "rev-vdW-DF2": {"core_hours": 6.94}, "optB88-vdW": {"core_hours": 5.95}, "HSE06-D3(BJ)": {"core_hours": 10.62, "card_hours": 0.03}, "ωB97M-V": {"core_hours": 4.62, "card_hours": 0.05}, "searches, and other runs": {"core_hours": 55.78, "card_hours": 0.06}}}